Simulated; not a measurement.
{"formula": "K3NiBrF6", "space_group": "P4/mbm", "property": "Bader charges", "method": {"name": "r²SCAN+U (U = 2.4 eV on Ni), with Bader's analysis of the density", "program": "our DFT code", "known_error": "In our tests on over 100 crystals, our DFT code's and VASP's mean charges of an element differed by 0.01 e in the median, and by about 0.3 e at most, in perchlorates, where our DFT code's match a calculation with all the electrons."}, "notes": ["A Bader charge is not an oxidation state: in a salt it's usually smaller, and in an alloy it also counts how the atoms share the space.", "Our own script averages the atoms' charges, and gives any maximum of the density on a bond between two like atoms of a non-metal or metalloid to those atoms.", "The remaining notes are on the crystal's structure and ground state.", "In a compound of low-spin Fe, Co or Ni without moments, the gap in r²SCAN+U can be too wide as well as too narrow."], "values": {"mean_charges_e": {"K": 0.89, "Ni": 1.87, "Br": -0.77, "F": -0.63}, "mean_basin_volumes_Å3": {"K": 20.6, "Ni": 6.1, "Br": 39.0, "F": 16.0}}, "structure": {"cell": {"a": 8.212, "c": 6.013}, "sites": [["K", "2a", 0, 0, 0], ["K", "4h", 0.1558, 0.6558, 0.5], ["Ni", "2d", 0, 0.5, 0], ["Br", "2b", 0, 0, 0.5], ["F", "4g", 0.1534, 0.6534, 0], ["F", "8k", 0.3929, 0.8929, 0.2139]], "relaxed_in": "r²SCAN+U (U = 2.4 eV on Ni)", "starting_structure": "a calculated one from the Open Quantum Materials Database"}, "ground_state": {"method": "r²SCAN+U", "program": "our DFT code", "energy_above_hull_meV_per_atom": 165, "magnetic_order": "none"}, "run_times": {"this_property": ["Our DFT code, r²SCAN+U single point with Bader charges (22 atoms, 96 k-points): 45 s on 4 vCPUs (Intel Xeon)."]}}